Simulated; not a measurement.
{"formula": "C12H14N2O3S", "space_group": "P-1", "property": "refractive index and optical absorption", "method": {"name": "r²SCAN+rVV10 by independent particles, moved to HSE06's gap, without excitons, local fields, phonons or spin–orbit coupling", "program": "dft", "known_error": "In our tests on three crystals of molecules or rare-gas atoms the refractive index was 6 to 9% too high, partly because their relaxed cells are denser than the measured ones."}, "notes": ["Local fields, which are strong in a molecule or a molecular ion, would lower the index most along its bonds, and can halve the birefringence, though they hardly changed a carbonate's.", "The onsets rest on HSE06's gap, which is too narrow in such crystals, and leave out excitons, which lower a real edge and so take back much of that error, or reverse it. In our two tests, that gap lay 0.3 and 0.4 eV above the measured edge of absorption.", "The remaining notes are on the crystal's structure and ground state.", "In a crystal of molecules, the gap in r²SCAN+rVV10 was typically 35 to 45% narrower than by G₀W₀ in our tests."], "caution": "The crystal's structure or ground state is in some doubt; see the notes after the results.", "values": {"refractive_index_at_long_wavelengths": 1.78, "electronic_permittivity": 3.17, "refractive_index_at_589_nm": 1.83, "refractive_index_at_589_nm_by_polarisation": {"at 19° from a": 1.58, "at 31° from c": 1.91, "at 14° from b": 1.98}, "birefringence_at_long_wavelengths": 0.34, "birefringence_at_589_nm": 0.393, "abbe_number": 20, "onset_of_direct_absorption_at_1_per_μm_eV": 3.67, "onset_above_band_gap_eV": 0.34, "onset_of_direct_absorption_at_10_per_μm_eV": 3.96, "direct_absorption_at_589_nm_per_μm": 0, "efficiency_of_an_ideal_solar_cell_0.5_μm_thick_by_direct_absorption_percent": 0.7}, "structure": {"cell": {"a": 7.119, "b": 8.721, "c": 10.902, "alpha": 75.63, "beta": 75.65, "gamma": 64.82}, "sites": [["C", "2i", -0.0154, 0.3038, 0.4459], ["C", "2i", 0.0623, 0.3122, 0.2124], ["C", "2i", 0.1523, 0.2153, 0.5332], ["C", "2i", 0.168, 0.0465, 0.1234], ["C", "2i", 0.2213, 0.7083, 0.4808], ["C", "2i", 0.2739, 0.8047, 0.0103], ["C", "2i", 0.2557, 0.9726, 0.0029], ["C", "2i", 0.3591, 0.7243, 0.903], ["C", "2i", 0.3271, 0.0579, 0.8867], ["C", "2i", 0.4278, 0.8108, 0.7872], ["C", "2i", 0.4131, -0.0229, 0.7794], ["C", "2i", 0.5067, 0.5962, 0.3202], ["H", "2i", -0.04, 0.4391, 0.4153], ["H", "2i", 0.1204, 0.2941, 0.0254], ["H", "2i", 0.0719, 0.1004, 0.3397], ["H", "2i", 0.0948, 0.2679, 0.6226], ["H", "2i", 0.189, 0.0777, 0.556], ["H", "2i", 0.2187, 0.7392, 0.1007], ["H", "2i", 0.2952, 0.2367, 0.4856], ["H", "2i", 0.3706, 0.5943, 0.9107], ["H", "2i", 0.3203, 0.1863, 0.879], ["H", "2i", 0.4948, 0.7484, 0.703], ["H", "2i", 0.472, 0.043, 0.6903], ["H", "2i", 0.4628, 0.6904, 0.2348], ["H", "2i", 0.4041, 0.3688, 0.6316], ["H", "2i", 0.4038, 0.5317, 0.7041], ["O", "2i", 0.1415, 0.9565, 0.2271], ["O", "2i", 0.3177, 0.59, 0.4041], ["O", "2i", 0.2871, 0.8115, 0.4898], ["N", "2i", 0.0459, 0.227, 0.3314], ["N", "2i", 0.1228, 0.2192, 0.1135], ["S", "2i", -0.0217, 0.4782, 0.8253]], "relaxed_in": "r²SCAN+rVV10", "starting_structure": "a measured one from the Crystallography Open Database"}, "ground_state": {"method": "r²SCAN+rVV10", "program": "dft", "energy_above_hull_meV_per_atom": 180, "magnetic_order": "none"}, "notes_on_the_results": {"notes": ["Every transition is moved up by 0.86 eV, which makes the least direct gap 3.34 eV, as in HSE06. That is also its band gap, to within 0.02 eV.", "The transition across r²SCAN+rVV10's least direct gap, at Γ, is forbidden or nearly so: its Kane energy 2|p|²/m is under 0.01 eV. The first transition at that point whose mean Kane energy is 1 eV or more lies 1.57 eV higher.", "Direct absorption that is under 1 per μm, but can still matter in a thick piece, begins at the least direct gap of 3.34 eV.", "Some polarisation reaches 1 per μm at 3.66 eV, and at 4.85 eV all of them do, a spread of 1.20 eV. The first polarisation lies at 28° from b and the last at 34° from a, 63° apart.", "Up to 10 eV, the mean ε₂, smoothed by 0.1 eV, has 5 peaks, of which the lowest in energy and the most prominent are 0.83 at 4.0 eV, 3.7 at 4.9 eV, 2.9 at 6.2 eV and 1.8 at 9.1 eV.", "The remaining notes are on the crystal's structure and ground state.", "The crystal's relaxation moved far from the starting structure.", "Its volume ends 8% smaller than in the measured structure from which it began. The calculation leaves out thermal and zero-point expansion."]}, "run_times": {"this_property": ["HSE06 single point with band energies (64 atoms, 18 k-points, bands at 6 k-points): 45 s on 32 vCPUs (Intel Xeon).", "r²SCAN+rVV10 single point with independent-particle optics (64 atoms, 32 k-points, 16-point k-mesh for the optics, 243 bands, k·p interpolation between the k-points): 49 s on 16 vCPUs (Intel Xeon).", "r²SCAN+rVV10 single point with independent-particle optics (64 atoms, 32 k-points, 1 k-point for the optics, 82 empty bands): 52 s on 16 vCPUs (Intel Xeon).", "Together these used 51 vCPU-minutes."]}}